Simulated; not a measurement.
{"formula": "La3Pt2Sn4", "space_group": "C2/m", "property": "Mössbauer parameters", "of": {"nucleus": "119Sn"}, "method": {"name": "r²SCAN", "program": "dft", "known_error": "In our tests its isomer shifts missed 27 measured ones by 0.12 mm/s on average, and its splittings were typically a quarter off, and too large for tin(II)."}, "notes": ["The parameters are for atoms at rest. Velocities are for the γ ray of 23.87 keV. The splitting has the sign of eQVzz, for the excited level's tabulated quadrupole moment Q of −132 mb (Stone, IAEA, INDC(NDS)-0833, 2021). A site's number counts its element's sites in the structure's order.", "The isomer shift is against CaSnO₃ or SnO₂, from the density at the nucleus by a straight line that is fitted to the measured shifts of 27 sites. How well it ranks similar crystals hasn't been tested.", "Spin–orbit coupling is left out, which can move the gradients at and beside Pt and Sn. In our tests it moved some heavy elements' by next to nothing, and Bi's in Bi₂Se₃ by over half.", "Where the asymmetry is near 1, the signs and Vzz's axis say little."], "structure": {"cell": {"a": 11.313, "b": 4.825, "c": 9.134, "beta": 106.92}, "sites": [["La", "2a", 0, 0, 0], ["La", "4i", 0.3691, 0, 0.314], ["Pt", "4i", 0.3461, 0, 0.6704], ["Sn", "4i", 0.1073, 0, 0.4232], ["Sn", "4i", 0.2857, 0, 0.9293]], "relaxed_in": "r²SCAN", "starting_structure": "a calculated one from the Alexandria database"}, "values": {"sites": {"Sn1": {"isomer_shift_mm_per_s": 1.82, "quadrupole_splitting_mm_per_s": 1.46, "Vzz_1e21_V_per_m2": 15.4, "asymmetry": 0.97}, "Sn2": {"isomer_shift_mm_per_s": 1.93, "quadrupole_splitting_mm_per_s": -1.51, "Vzz_1e21_V_per_m2": 16.4, "asymmetry": 0.85, "Vzz_axis": "along b"}}, "mean_isomer_shift_mm_per_s": 1.87}, "ground_state": {"method": "r²SCAN", "program": "dft", "energy_above_hull_meV_per_atom": 52, "magnetic_order": "none"}, "notes_on_the_results": {"notes": ["At Sn1 the asymmetry is so near 1 that the quadrupole splitting and Vzz have no sign.", "By Löwdin's projections, Sn1's valence shell holds 1.40 s and 2.89 p electrons, of which the p orbital along the axis of Vzz holds 1.04 electrons, and the two across it 0.92 each on average; Sn2's valence shell holds 1.37 s and 2.89 p electrons, of which the p orbital along the axis of Vzz holds 0.82 electrons, and the two across it 1.04 each on average. These counts move charge from anions to cations, so they compare only between sites with like neighbours, and to about 0.03 electron. In our tests such counts followed large changes of a gradient, but not always those of about 10%. In a few test crystals an s electron was worth about +3.6 mm/s of shift, and a p electron −0.4."]}, "run_times": {"this_property": ["r²SCAN single point with electric field gradients, 2 runs (9 atoms): 36 s (810 k-points) and 55 s (1,728 k-points) on 16 vCPUs (Intel Xeon).", "r²SCAN single point (9 atoms, 400 k-points): 25 s on 16 vCPUs (Intel Xeon).", "Together these used 31 vCPU-minutes."]}}